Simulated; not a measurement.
{"pair": "O–Y", "atomic_numbers": [8, 39], "series": ["Short-range repulsion between O and another atom", "Short-range repulsion between Y and another atom"], "about": "The energy of two neutral atoms as they're pushed together, over that of the separate atoms in the same method. It sets how an ion scatters and slows in plasma etching, sputtering and implantation. Each value is that of the lowest electronic state found with the nuclei at rest. A real collision can be too fast to stay in that state, and can eject electrons, and in a solid the neighbours change the last few eV.", "method": "All-electron calculations in PySCF, spin-unrestricted, with scalar relativity (spin-free X2C), Gaussian nuclei, density fitting and no spin–orbit coupling. The basis is Dyall's uncontracted all-electron triple-zeta one, to which we added even-tempered diffuse functions, and d and f functions in its gaps. It has no counterpoise correction. Of the functionals, r²SCAN is the main one, and only ωB97M-V has a term for dispersion.", "search": "At each distance r²SCAN searched the spins and the numbers of filled σ, π, δ and φ orbitals, in the like double-zeta basis, with real orbitals and the symmetry C2v. It moved one electron at a time, tried the neighbouring distances' configurations and orbitals, and tried opposite spins on the two atoms. The other methods ranked up to twelve of its configurations within 2 eV of its lowest, in that basis. Its own lowest few and each of theirs were then run in the triple-zeta basis, where each method gives its lowest. They all start from r²SCAN's orbitals, so they can miss a state that it puts higher or lacks, as where Hartree–Fock would part the two spins further, or slide into another of the same symmetry. No solution's stability was tested, so one may be a saddle point, and too high. For each free atom, up to eight within 2 eV were run in every method. A d-block atom was also run from every high-spin filling of its s and d orbitals, and of their hybrids. Under about 100 eV, Hartree–Fock then made a like search of its own for the pair, and gives the lower of its two results. MP2 and CCSD(T) weren't run on that search's states.", "correlated_methods": "CCSD(T) is unrestricted MP2 in the triple-zeta basis, plus the difference between CCSD(T) and MP2 in the double-zeta one, without its highest empty orbitals. For the pair it's the lowest over the configurations that are lowest in r²SCAN, ωB97M-V or MP2. A run with an amplitude over 0.6 has broken down, and isn't counted, for the pair or for an atom. CCSD(T) also needs the same Hartree–Fock determinant in both bases. So under 100 eV it isn't given where a jump in the difference between their MP2 correlation energies suggests otherwise, as at about 0.2% of points. MP2 and CCSD(T) correlate the outer 27 of the 47 electrons, and are given only at distances where a gap still lies between those and the rest. In MP2 tests of four heavy pairs that freeze shallow shells, that raised the repulsion by up to 4% at 20 to 110 eV, and by up to 16% at a few eV.", "formulas": "ZBL, Kr–C and Molière aren't calculations of this pair. They're the general screened Coulomb formulas that simulators of sputtering and implantation use, with the last two on Firsov's screening length, as in SDTrimSP's manual (Mutzke et al., report IPP 2019-02).", "numerical_checks": "A sample of 89 pairs was searched again, about twice as widely. Atoms with open d shells are the hardest to search, and there is one such atom in 39 of those pairs, and two in 14. Of the sample's 1845 distances, the second search was over 0.05 eV lower at 5 (at worst by 0.08 eV, for Mg–La at 2.2 Å, or 4% of its energy of 2.11 eV), and the first at 4 (at worst by 0.12 eV, for Br–Zr at 2 Å, or 7.1% of its energy of -1.67 eV). At 24 test geometries of 12 pairs, a much finer grid, exact integrals on the same density, and dropping fewer nearly dependent functions each moved r²SCAN's repulsion by at most 0.004 eV, and at most 0.7%.", "lab_check": "This sort of pair hasn't been checked against measurements, which we have only for pairs of noble gases. Pairs of noble gases missed our check against 26 curves of 14 pairs, which were fitted to the scattering of fast beams between 1954 and 1974, and mostly come from one review (Leonas, Sov. Phys. Usp. 15, 266 (1973)). At the middles of those curves, from 0.4 to 78 eV, r²SCAN's closest approach is off by a mean 5.4% (the mark was 5%, the signed mean is +3.7% and the worst 13%), CCSD(T)'s by 5.4% and the ZBL formula's by 9.7%. In its changes between pairs, of a mean 0.61 Å, r²SCAN is off by 21% (the mark was a third), with the right sign in 219 of the 222 over 0.1 Å.", "free_atoms_in_r²SCAN": {"O": {"spin": 2, "highest_filled_level_eV": -7.9}, "Y": {"spin": 1, "highest_filled_level_eV": -3.2}}, "energies_eV": [{"distance_Å": 0.15, "r²SCAN": 10305.3, "LDA": 10294.6, "PBE0": 10303.3, "ωB97M-V": 10306.2, "Hartree–Fock": 10310.9, "ZBL": 10460.5, "Kr–C": 10423.2, "Molière": 10000.1}, {"distance_Å": 0.2, "r²SCAN": 6037.4, "LDA": 6026.6, "PBE0": 6035.9, "ωB97M-V": 6038.7, "Hartree–Fock": 6044.9, "ZBL": 6020.3, "Kr–C": 6035.7, "Molière": 5834.4}, {"distance_Å": 0.25, "r²SCAN": 3855.7, "LDA": 3846.1, "PBE0": 3855.1, "ωB97M-V": 3857.6, "Hartree–Fock": 3865.9, "ZBL": 3762.5, "Kr–C": 3811.8, "Molière": 3744.4}, {"distance_Å": 0.3, "r²SCAN": 2539.9, "LDA": 2532.1, "PBE0": 2539.2, "ωB97M-V": 2541.2, "Hartree–Fock": 2547.4, "MP2": 2542.8, "CCSD(T)": 2543.9, "ZBL": 2485.3, "Kr–C": 2546.2, "Molière": 2563.7}, {"distance_Å": 0.35, "r²SCAN": 1729.6, "LDA": 1723.0, "PBE0": 1729.0, "ωB97M-V": 1730.8, "Hartree–Fock": 1735.7, "MP2": 1731.3, "CCSD(T)": 1732.2, "ZBL": 1710.1, "Kr–C": 1769.4, "Molière": 1837.6}, {"distance_Å": 0.4, "r²SCAN": 1217.0, "LDA": 1211.1, "PBE0": 1216.6, "ωB97M-V": 1218.3, "Hartree–Fock": 1222.5, "MP2": 1218.4, "CCSD(T)": 1219.3, "ZBL": 1214.9, "Kr–C": 1266.7, "Molière": 1361.7}, {"distance_Å": 0.45, "r²SCAN": 883.0, "LDA": 877.6, "PBE0": 882.7, "ωB97M-V": 884.4, "Hartree–Fock": 888.1, "MP2": 884.3, "CCSD(T)": 885.2, "ZBL": 885.7, "Kr–C": 928.4, "Molière": 1034.1}, {"distance_Å": 0.5, "r²SCAN": 657.5, "LDA": 652.6, "PBE0": 657.3, "ωB97M-V": 658.9, "Hartree–Fock": 662.5, "MP2": 658.7, "CCSD(T)": 659.7, "ZBL": 659.6, "Kr–C": 693.8, "Molière": 799.9}, {"distance_Å": 0.6, "r²SCAN": 380.4, "LDA": 376.5, "PBE0": 380.3, "ωB97M-V": 381.8, "Hartree–Fock": 385.1, "MP2": 381.5, "CCSD(T)": 382.4, "ZBL": 384.8, "Kr–C": 406.0, "Molière": 497.8}, {"distance_Å": 0.7, "r²SCAN": 220.3, "LDA": 217.0, "PBE0": 220.1, "ωB97M-V": 221.0, "Hartree–Fock": 224.2, "MP2": 220.8, "CCSD(T)": 221.3, "ZBL": 236.3, "Kr–C": 249.7, "Molière": 321.1}, {"distance_Å": 0.8, "r²SCAN": 125.3, "LDA": 122.6, "PBE0": 125.2, "ωB97M-V": 125.9, "Hartree–Fock": 128.6, "MP2": 125.5, "CCSD(T)": 126.1, "ZBL": 150.8, "Kr–C": 159.5, "Molière": 212.1}, {"distance_Å": 0.9, "r²SCAN": 70.29, "LDA": 67.84, "PBE0": 70.0, "ωB97M-V": 70.44, "Hartree–Fock": 72.92, "MP2": 70.13, "CCSD(T)": 70.7, "ZBL": 99.17, "Kr–C": 104.9, "Molière": 142.5}, {"distance_Å": 1.0, "r²SCAN": 38.48, "LDA": 36.31, "PBE0": 38.23, "ωB97M-V": 38.59, "Hartree–Fock": 41.07, "MP2": 38.38, "CCSD(T)": 38.95, "ZBL": 66.77, "Kr–C": 70.68, "Molière": 97.04}, {"distance_Å": 1.1, "r²SCAN": 19.94, "LDA": 17.96, "PBE0": 19.74, "ωB97M-V": 20.05, "Hartree–Fock": 22.6, "MP2": 19.88, "CCSD(T)": 20.46, "ZBL": 45.85, "Kr–C": 48.49, "Molière": 66.76}, {"distance_Å": 1.2, "r²SCAN": 8.801, "LDA": 6.952, "PBE0": 8.667, "ωB97M-V": 8.944, "Hartree–Fock": 11.61, "MP2": 8.743, "CCSD(T)": 9.354, "ZBL": 32.03, "Kr–C": 33.76, "Molière": 46.31}, {"distance_Å": 1.3, "r²SCAN": 1.878, "LDA": 0.116, "PBE0": 1.82, "ωB97M-V": 2.079, "Hartree–Fock": 4.873, "MP2": 1.786, "CCSD(T)": 2.447, "ZBL": 22.72, "Kr–C": 23.78, "Molière": 32.35}, {"distance_Å": 1.4, "r²SCAN": -2.478, "LDA": -4.174, "PBE0": -2.459, "ωB97M-V": -2.218, "Hartree–Fock": 0.681, "MP2": -2.639, "CCSD(T)": -1.92, "ZBL": 16.34, "Kr–C": 16.9, "Molière": 22.74}, {"distance_Å": 1.5, "r²SCAN": -5.148, "LDA": -6.784, "PBE0": -5.058, "ωB97M-V": -4.835, "Hartree–Fock": -1.874, "MP2": -5.386, "CCSD(T)": -4.621, "ZBL": 11.9, "Kr–C": 12.11, "Molière": 16.06}], "closest_approach": {"about": "The turning point of a head-on collision with that energy in the centre-of-mass frame, by interpolating each method's energies.", "values": [{"energy_eV": 1, "distance_Å": {"r²SCAN": 1.317, "LDA": 1.284, "PBE0": 1.316, "ωB97M-V": 1.321, "Hartree–Fock": 1.391, "MP2": 1.315, "CCSD(T)": 1.328, "ZBL": 2.425, "Kr–C": 2.295, "Molière": 2.337}, "formulas'_errors_in_%_of_r²SCAN's_distance": {"ZBL": 84.2, "Kr–C": 74.3, "Molière": 77.5}, "of_the_methods_but_Hartree–Fock": {"spread_in_%_of_r²SCAN's_distance": 3.4, "against_ZBL": "all stop the atoms closer together"}}, {"energy_eV": 3, "distance_Å": {"r²SCAN": 1.28, "LDA": 1.252, "PBE0": 1.279, "ωB97M-V": 1.283, "Hartree–Fock": 1.339, "MP2": 1.279, "CCSD(T)": 1.29, "ZBL": 1.982, "Kr–C": 1.937, "Molière": 1.999}, "formulas'_errors_in_%_of_r²SCAN's_distance": {"ZBL": 54.8, "Kr–C": 51.3, "Molière": 56.2}, "of_the_methods_but_Hartree–Fock": {"spread_in_%_of_r²SCAN's_distance": 3.0, "against_ZBL": "all stop the atoms closer together"}}, {"energy_eV": 10, "distance_Å": {"r²SCAN": 1.187, "LDA": 1.167, "PBE0": 1.185, "ωB97M-V": 1.188, "Hartree–Fock": 1.22, "MP2": 1.186, "CCSD(T)": 1.193, "ZBL": 1.556, "Kr–C": 1.558, "Molière": 1.638}, "formulas'_errors_in_%_of_r²SCAN's_distance": {"ZBL": 31.2, "Kr–C": 31.3, "Molière": 38.1}, "of_the_methods_but_Hartree–Fock": {"spread_in_%_of_r²SCAN's_distance": 2.2, "against_ZBL": "all stop the atoms closer together"}}, {"energy_eV": 30, "distance_Å": {"r²SCAN": 1.039, "LDA": 1.029, "PBE0": 1.038, "ωB97M-V": 1.04, "Hartree–Fock": 1.053, "MP2": 1.039, "CCSD(T)": 1.042, "ZBL": 1.219, "Kr–C": 1.233, "Molière": 1.321}, "formulas'_errors_in_%_of_r²SCAN's_distance": {"ZBL": 17.3, "Kr–C": 18.7, "Molière": 27.1}, "of_the_methods_but_Hartree–Fock": {"spread_in_%_of_r²SCAN's_distance": 1.3, "against_ZBL": "all stop the atoms closer together"}}, {"energy_eV": 100, "distance_Å": {"r²SCAN": 0.839, "LDA": 0.835, "PBE0": 0.839, "ωB97M-V": 0.84, "Hartree–Fock": 0.845, "MP2": 0.839, "CCSD(T)": 0.84, "ZBL": 0.898, "Kr–C": 0.912, "Molière": 0.992}, "formulas'_errors_in_%_of_r²SCAN's_distance": {"ZBL": 7.0, "Kr–C": 8.6, "Molière": 18.2}, "of_the_methods_but_Hartree–Fock": {"spread_in_%_of_r²SCAN's_distance": 0.7, "against_ZBL": "all stop the atoms closer together"}}, {"energy_eV": 300, "distance_Å": {"r²SCAN": 0.644, "LDA": 0.641, "PBE0": 0.644, "ωB97M-V": 0.644, "Hartree–Fock": 0.646, "MP2": 0.644, "CCSD(T)": 0.645, "ZBL": 0.65, "Kr–C": 0.661, "Molière": 0.716}, "formulas'_errors_in_%_of_r²SCAN's_distance": {"ZBL": 1.0, "Kr–C": 2.7, "Molière": 11.2}, "of_the_methods_but_Hartree–Fock": {"spread_in_%_of_r²SCAN's_distance": 0.5, "against_ZBL": "all stop the atoms closer together"}}, {"energy_eV": 1000, "distance_Å": {"r²SCAN": 0.4301, "LDA": 0.4292, "PBE0": 0.43, "ωB97M-V": 0.4303, "Hartree–Fock": 0.4309, "MP2": 0.4303, "CCSD(T)": 0.4304, "ZBL": 0.4304, "Kr–C": 0.4377, "Molière": 0.4563}, "formulas'_errors_in_%_of_r²SCAN's_distance": {"ZBL": 0.1, "Kr–C": 1.8, "Molière": 6.1}, "of_the_methods_but_Hartree–Fock": {"spread_in_%_of_r²SCAN's_distance": 0.3, "against_ZBL": "they disagree on the sign"}}, {"energy_eV": 3000, "distance_Å": {"r²SCAN": 0.2796, "LDA": 0.2792, "PBE0": 0.2795, "ωB97M-V": 0.2796, "Hartree–Fock": 0.2799, "ZBL": 0.2766, "Kr–C": 0.279, "Molière": 0.2784}, "formulas'_errors_in_%_of_r²SCAN's_distance": {"ZBL": -1.1, "Kr–C": -0.2, "Molière": -0.4}, "of_the_methods_but_Hartree–Fock": {"spread_in_%_of_r²SCAN's_distance": 0.1, "against_ZBL": "all stop the atoms farther apart"}}]}, "momentum_transfer_cross_section": {"about": "The classical scattering integral of 1 − cos θ over the impact area, at that energy in the centre-of-mass frame, by our own quadrature. A calculated curve counts only where it's positive, so the pair's attraction is left out. The nuclear stopping is the energy that the moving atom loses to one at rest, integrated over the impact area, and so is that area times half its loss in a head-on collision. It's for the elements' mean masses, and leaves out electronic stopping.", "values": [{"energy_eV": 100, "area_Å²": {"r²SCAN": 2.58, "LDA": 2.54, "PBE0": 2.57, "ωB97M-V": 2.58, "Hartree–Fock": 2.61, "MP2": 2.57, "CCSD(T)": 2.58, "ZBL": 3.08, "Kr–C": 3.18, "Molière": 3.73}, "formulas'_errors_in_%_of_r²SCAN's_area": {"ZBL": 19.5, "Kr–C": 23.3, "Molière": 44.7}, "nuclear_stopping": {"O on Y": {"energy_in_the_laboratory_eV": 118, "eV_Å²": {"r²SCAN": 78.6, "ZBL": 93.9}}, "Y on O": {"energy_in_the_laboratory_eV": 656, "eV_Å²": {"r²SCAN": 437.0, "ZBL": 522.0}}}}, {"energy_eV": 300, "area_Å²": {"r²SCAN": 1.6, "LDA": 1.59, "PBE0": 1.6, "ωB97M-V": 1.6, "Hartree–Fock": 1.61, "MP2": 1.6, "CCSD(T)": 1.6, "ZBL": 1.68, "Kr–C": 1.73, "Molière": 2.06}, "formulas'_errors_in_%_of_r²SCAN's_area": {"ZBL": 4.9, "Kr–C": 8.6, "Molière": 28.7}, "nuclear_stopping": {"O on Y": {"energy_in_the_laboratory_eV": 354, "eV_Å²": {"r²SCAN": 146.0, "ZBL": 153.0}}, "Y on O": {"energy_in_the_laboratory_eV": 1967, "eV_Å²": {"r²SCAN": 812.0, "ZBL": 852.0}}}}, {"energy_eV": 1000, "area_Å²": {"r²SCAN": 0.779, "LDA": 0.775, "PBE0": 0.779, "ωB97M-V": 0.78, "Hartree–Fock": 0.783, "MP2": 0.78, "CCSD(T)": 0.781, "ZBL": 0.774, "Kr–C": 0.802, "Molière": 0.908}, "formulas'_errors_in_%_of_r²SCAN's_area": {"ZBL": -0.7, "Kr–C": 3.0, "Molière": 16.6}, "nuclear_stopping": {"O on Y": {"energy_in_the_laboratory_eV": 1180, "eV_Å²": {"r²SCAN": 238.0, "ZBL": 236.0}}, "Y on O": {"energy_in_the_laboratory_eV": 6557, "eV_Å²": {"r²SCAN": 1320.0, "ZBL": 1310.0}}}}, {"energy_eV": 3000, "area_Å²": {"r²SCAN": 0.346, "LDA": 0.345, "PBE0": 0.346, "ωB97M-V": 0.347, "Hartree–Fock": 0.347, "ZBL": 0.341, "Kr–C": 0.35, "Molière": 0.365}, "formulas'_errors_in_%_of_r²SCAN's_area": {"ZBL": -1.6, "Kr–C": 1.1, "Molière": 5.4}, "nuclear_stopping": {"O on Y": {"energy_in_the_laboratory_eV": 3540, "eV_Å²": {"r²SCAN": 317.0, "ZBL": 312.0}}, "Y on O": {"energy_in_the_laboratory_eV": 19671, "eV_Å²": {"r²SCAN": 1760.0, "ZBL": 1730.0}}}}]}, "electronic_states": {"about": "In r²SCAN. The screening is the energy as a share of the bare nuclei's repulsion. The spin is the excess of electrons with one spin over those with the other, or 2S. Where S² is well over S(S + 1), the determinant mixes several spin states, and its spin needn't be the true ground state's. Other methods' spins are given where their lowest configuration's differs. A dipole is positive if the second atom's end is. The next configuration's energy is over the lowest's, and is given only where one that was run lies within 1 eV. It has to differ in its numbers of σ, π, δ or φ electrons, or of doubly filled orbitals.", "values": [{"distance_Å": 0.15, "screening": 0.344, "electrons": "19 σ, 20 π, 8 δ", "spin": 1, "S²": 0.75, "highest_filled_level_eV": -4.9, "dipole_D": 0.83, "starts_tried": 8}, {"distance_Å": 0.2, "screening": 0.269, "electrons": "19 σ, 20 π, 8 δ", "spin": 1, "S²": 0.75, "highest_filled_level_eV": -4.72, "dipole_D": 0.75, "starts_tried": 10}, {"distance_Å": 0.25, "screening": 0.215, "electrons": "21 σ, 20 π, 6 δ", "spin": 3, "S²": 3.75, "highest_filled_level_eV": -4.95, "dipole_D": -0.06, "next_configuration_eV": 0.99, "starts_tried": 16}, {"distance_Å": 0.3, "screening": 0.17, "electrons": "21 σ, 20 π, 6 δ", "spin": 3, "S²": 3.75, "highest_filled_level_eV": -4.36, "dipole_D": 0.09, "next_configuration_eV": 0.92, "starts_tried": 17}, {"distance_Å": 0.35, "screening": 0.135, "electrons": "21 σ, 20 π, 6 δ", "spin": 3, "S²": 3.76, "highest_filled_level_eV": -3.9, "dipole_D": 0.08, "next_configuration_eV": 0.65, "starts_tried": 17}, {"distance_Å": 0.4, "screening": 0.108, "electrons": "21 σ, 20 π, 6 δ", "spin": 3, "S²": 3.76, "highest_filled_level_eV": -3.76, "dipole_D": 0.43, "next_configuration_eV": 0.65, "starts_tried": 17}, {"distance_Å": 0.45, "screening": 0.0884, "electrons": "21 σ, 20 π, 6 δ", "spin": 3, "S²": 3.76, "highest_filled_level_eV": -3.61, "dipole_D": 0.7, "next_configuration_eV": 0.82, "starts_tried": 16}, {"distance_Å": 0.5, "screening": 0.0732, "electrons": "21 σ, 20 π, 6 δ", "spin": 3, "S²": 3.76, "highest_filled_level_eV": -3.4, "dipole_D": 0.74, "next_configuration_eV": 0.89, "starts_tried": 16}, {"distance_Å": 0.6, "screening": 0.0508, "electrons": "21 σ, 20 π, 6 δ", "spin": 3, "S²": 3.76, "highest_filled_level_eV": -2.83, "dipole_D": 0.46, "next_configuration_eV": 0.6, "starts_tried": 17}, {"distance_Å": 0.7, "screening": 0.0343, "electrons": "22 σ, 20 π, 5 δ", "spin": 1, "S²": 0.77, "highest_filled_level_eV": -3.1, "dipole_D": 1.19, "next_configuration_eV": 0.17, "starts_tried": 20}, {"distance_Å": 0.8, "screening": 0.0223, "electrons": "22 σ, 20 π, 5 δ", "spin": 1, "S²": 0.76, "highest_filled_level_eV": -1.75, "dipole_D": 0.49, "next_configuration_eV": 0.43, "starts_tried": 17}, {"distance_Å": 0.9, "screening": 0.0141, "electrons": "23 σ, 20 π, 4 δ", "spin": 1, "S²": 0.75, "highest_filled_level_eV": -2.5, "dipole_D": -4.26, "next_configuration_eV": 0.33, "starts_tried": 14}, {"distance_Å": 1.0, "screening": 0.00857, "electrons": "23 σ, 20 π, 4 δ", "spin": 1, "S²": 0.75, "highest_filled_level_eV": -2.58, "dipole_D": -3.68, "next_configuration_eV": 0.8, "starts_tried": 9}, {"distance_Å": 1.1, "screening": 0.00488, "electrons": "23 σ, 20 π, 4 δ", "spin": 1, "S²": 0.75, "highest_filled_level_eV": -2.71, "dipole_D": -2.86, "starts_tried": 8}, {"distance_Å": 1.2, "screening": 0.00235, "electrons": "23 σ, 20 π, 4 δ", "spin": 1, "S²": 0.75, "highest_filled_level_eV": -2.87, "dipole_D": -1.81, "starts_tried": 8}, {"distance_Å": 1.3, "screening": 0.000543, "electrons": "23 σ, 20 π, 4 δ", "spin": 1, "S²": 0.75, "highest_filled_level_eV": -3.06, "dipole_D": -0.63, "starts_tried": 8}, {"distance_Å": 1.4, "screening": -0.000772, "electrons": "23 σ, 20 π, 4 δ", "spin": 1, "S²": 0.75, "highest_filled_level_eV": -3.27, "dipole_D": 0.56, "starts_tried": 8}, {"distance_Å": 1.5, "screening": -0.00172, "electrons": "23 σ, 20 π, 4 δ", "spin": 1, "S²": 0.75, "highest_filled_level_eV": -3.48, "dipole_D": 1.68, "starts_tried": 8}]}, "convergence_with_the_basis": [{"distance_Å": 0.3, "r²SCAN_eV": {"double_zeta": 2551.7, "triple_zeta": 2539.9, "quadruple_zeta": 2538.8}, "triple_over_quadruple_in_%": 0.0}, {"distance_Å": 0.6, "r²SCAN_eV": {"double_zeta": 383.8, "triple_zeta": 380.4, "quadruple_zeta": 379.8}, "triple_over_quadruple_in_%": 0.2}, {"distance_Å": 1.0, "r²SCAN_eV": {"double_zeta": 39.08, "triple_zeta": 38.48, "quadruple_zeta": 38.39}, "triple_over_quadruple_in_%": 0.2}, {"distance_Å": 1.3, "r²SCAN_eV": {"double_zeta": 1.967, "triple_zeta": 1.878, "quadruple_zeta": 1.851}, "triple_over_quadruple_in_%": 1.4}], "against_VASP": {"about": "How close VASP's PAW files can come. These are other runs than those above: r²SCAN without spin and with Fermi smearing of 0.3 eV, for the pair and its atoms, so that both codes treat spin and occupations alike. The values are free energies. VASP had its PBE-made files, a cubic box of 11 Å and the stated cutoff. Its error is against PySCF with all electrons, and includes those of its frozen cores, its overlapping spheres, its cutoff and its box, and that of PySCF's basis. The box's reached 3.5% in tests with Cs, at 3 eV. VASP's error is given as a percentage only where the all-electron repulsion is over 3 eV. A null is a run that didn't converge or finish, as VASP's may not where its spheres overlap far.", "values": [{"distance_Å": 0.7, "all_electrons_eV": 218.5, "VASP_eV": {"O and Y_sv at 400 eV": 210.4, "O_h_GW and Y_sv_GW at 900 eV": 226.7}, "error_in_%": {"O and Y_sv at 400 eV": -3.7, "O_h_GW and Y_sv_GW at 900 eV": 3.7}}, {"distance_Å": 0.8, "all_electrons_eV": 123.4, "VASP_eV": {"O and Y_sv at 400 eV": 125.5, "O_h_GW and Y_sv_GW at 900 eV": 127.6}, "error_in_%": {"O and Y_sv at 400 eV": 1.8, "O_h_GW and Y_sv_GW at 900 eV": 3.5}}, {"distance_Å": 0.9, "all_electrons_eV": 68.32, "VASP_eV": {"O and Y_sv at 400 eV": 76.19, "O_h_GW and Y_sv_GW at 900 eV": 69.96}, "error_in_%": {"O and Y_sv at 400 eV": 11.5, "O_h_GW and Y_sv_GW at 900 eV": 2.4}}, {"distance_Å": 1.0, "all_electrons_eV": 36.66, "VASP_eV": {"O and Y_sv at 400 eV": 46.01, "O_h_GW and Y_sv_GW at 900 eV": 37.16}, "error_in_%": {"O and Y_sv at 400 eV": 25.5, "O_h_GW and Y_sv_GW at 900 eV": 1.4}}, {"distance_Å": 1.1, "all_electrons_eV": 18.17, "VASP_eV": {"O and Y_sv at 400 eV": 25.85, "O_h_GW and Y_sv_GW at 900 eV": 18.28}, "error_in_%": {"O and Y_sv at 400 eV": 42.2, "O_h_GW and Y_sv_GW at 900 eV": 0.6}}, {"distance_Å": 1.2, "all_electrons_eV": 7.051, "VASP_eV": {"O and Y_sv at 400 eV": 12.11, "O_h_GW and Y_sv_GW at 900 eV": 7.045}, "error_in_%": {"O and Y_sv at 400 eV": 71.7, "O_h_GW and Y_sv_GW at 900 eV": -0.1}}, {"distance_Å": 1.3, "all_electrons_eV": 0.144, "VASP_eV": {"O and Y_sv at 400 eV": 2.912, "O_h_GW and Y_sv_GW at 900 eV": 0.117}}, {"distance_Å": 1.4, "all_electrons_eV": -4.199, "VASP_eV": {"O and Y_sv at 400 eV": -2.973, "O_h_GW and Y_sv_GW at 900 eV": -4.232}}, {"distance_Å": 1.5, "all_electrons_eV": -6.855, "VASP_eV": {"O and Y_sv at 400 eV": -6.426, "O_h_GW and Y_sv_GW at 900 eV": -6.891}}, {"distance_Å": 1.6, "all_electrons_eV": -8.353, "VASP_eV": {"O and Y_sv at 400 eV": -8.229, "O_h_GW and Y_sv_GW at 900 eV": -8.379}}, {"distance_Å": 1.8, "all_electrons_eV": -9.195, "VASP_eV": {"O and Y_sv at 400 eV": -9.174, "O_h_GW and Y_sv_GW at 900 eV": -9.198}}, {"distance_Å": 2.0, "all_electrons_eV": -8.547, "VASP_eV": {"O and Y_sv at 400 eV": -8.535, "O_h_GW and Y_sv_GW at 900 eV": -8.537}}]}, "run_times": ["a free atom's levels in PySCF, in r²SCAN and then Hartree–Fock, to choose its frozen core, 2 runs (1 atoms): 2 to 4 s each on 16 vCPUs (AMD EPYC).", "all-electron runs of a free atom in PySCF: a search of its configurations in r²SCAN, and then LDA, PBE0, ωB97M-V, Hartree–Fock, MP2 and CCSD(T), 2 runs (1 atoms): 7 to 235 s each on 16 vCPUs (AMD EPYC).", "all-electron runs of the pair at each distance in PySCF: a search of its configurations in r²SCAN, and then LDA, PBE0, ωB97M-V, Hartree–Fock, MP2 and CCSD(T) (2 atoms): 1,872 s on 32 vCPUs (Intel Xeon).", "a search of the pair's configurations, in all-electron Hartree–Fock in PySCF (2 atoms): 181 s on 16 vCPUs (AMD EPYC).", "all-electron runs of a free atom in PySCF, from each high-spin filling of its s and d orbitals: r²SCAN, LDA, PBE0, ωB97M-V, Hartree–Fock, MP2 and CCSD(T) (1 atoms): 171 s on 16 vCPUs (AMD EPYC).", "all-electron r²SCAN single points without spin in PySCF, of the pair and its atoms (2 atoms): 85 s on 16 vCPUs (AMD EPYC)."]}